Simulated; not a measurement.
{"formula": "GeVO4", "space_group": "Cmmm", "property": "shifts of the vibrations at Γ with pressure", "method": {"name": "harmonic modes at Γ, from force constants by displacements in r²SCAN+U, in cells with 2% less and more volume, with the shape and atoms relaxed, in the same magnetic order", "program": "The DFT code, with our own scripts for the modes and their slopes", "known_error": "We haven't tested a magnet's slopes against measurement, but in 14 insulators without moments, half of 62 measured slopes, all under 10 cm⁻¹ per GPa, were met within 0.4."}, "notes": ["A Grüneisen parameter is −d ln ν/d ln V, and a slope is that times the frequency over the bulk modulus, both at zero pressure and 0 K.", "In our tests, two codes' Grüneisen parameters differed by up to 0.15 for lines above 170 cm⁻¹, and mostly by up to 0.4 for those from 90 to 150, and none under 90 was compared. For a line near 90 cm⁻¹ that pressure softens fast, they were −5.9 and −4.4.", "Polar modes are taken at their transverse frequencies.", "The remaining notes are on the crystal's structure and ground state.", "r²SCAN+U can choose the wrong magnetic order, or give one to a crystal that really has none.", "A U can give moments to a compound with one d electron that really has none, as it does the metal SrVO₃, and VO₂, whose ions really pair."], "values": {"highest_mode_slope_cm-1_per_GPa": 5.2, "highest_mode_gruneisen_parameter": 1.63, "least_gruneisen_parameter_of_modes_from_50_cm-1": -3.7, "modes": [{"frequency_cm-1": 163, "symmetry": "B1g", "allowed_in": "Raman", "gruneisen_parameter": -3.7, "slope_cm-1_per_GPa": -2.3, "kinetic_energy_and_motion": "O 100%"}, {"frequency_cm-1": 169, "symmetry": "B2u", "allowed_in": "infrared", "gruneisen_parameter": 5.4, "slope_cm-1_per_GPa": 3.5, "kinetic_energy_and_motion": "O 65%, V 24%"}, {"frequency_cm-1": 181, "symmetry": "B1u", "allowed_in": "infrared", "gruneisen_parameter": 0.94, "slope_cm-1_per_GPa": 0.7, "kinetic_energy_and_motion": "V 56%, Ge 37%"}, {"frequency_cm-1": 340, "symmetry": "B3u", "allowed_in": "infrared", "gruneisen_parameter": 1.12, "slope_cm-1_per_GPa": 1.5, "kinetic_energy_and_motion": "O 67%, Ge 32%"}, {"frequency_cm-1": 401, "symmetry": "B1u", "allowed_in": "infrared", "gruneisen_parameter": 2.01, "slope_cm-1_per_GPa": 3.1, "kinetic_energy_and_motion": "O 66%, Ge 22%; stretches Ge–O and V–O"}, {"frequency_cm-1": 405, "symmetry": "B3u", "allowed_in": "infrared", "gruneisen_parameter": 1.57, "slope_cm-1_per_GPa": 2.4, "kinetic_energy_and_motion": "V 55%, Ge 29%, O 16%"}, {"frequency_cm-1": 405, "symmetry": "B2u", "allowed_in": "infrared", "gruneisen_parameter": 1.51, "slope_cm-1_per_GPa": 2.4, "kinetic_energy_and_motion": "V 49%, Ge 47%"}, {"frequency_cm-1": 474, "symmetry": "B1g", "allowed_in": "Raman", "gruneisen_parameter": 0.72, "slope_cm-1_per_GPa": 1.3, "kinetic_energy_and_motion": "O 100%"}, {"frequency_cm-1": 475, "symmetry": "B3g", "allowed_in": "Raman", "gruneisen_parameter": 1.52, "slope_cm-1_per_GPa": 2.8, "kinetic_energy_and_motion": "O 100%; stretches Ge–O"}, {"frequency_cm-1": 526, "symmetry": "B2g", "allowed_in": "Raman", "gruneisen_parameter": 1.36, "slope_cm-1_per_GPa": 2.7, "kinetic_energy_and_motion": "O 100%; stretches V–O"}, {"frequency_cm-1": 530, "symmetry": "B2u", "allowed_in": "infrared", "gruneisen_parameter": 1.88, "slope_cm-1_per_GPa": 3.8, "kinetic_energy_and_motion": "O 96%; stretches Ge–O and V–O"}, {"frequency_cm-1": 594, "symmetry": "B1u", "allowed_in": "infrared", "gruneisen_parameter": 1.59, "slope_cm-1_per_GPa": 3.6, "kinetic_energy_and_motion": "O 93%; stretches V–O and Ge–O"}, {"frequency_cm-1": 610, "symmetry": "Ag", "allowed_in": "Raman", "gruneisen_parameter": 1.97, "slope_cm-1_per_GPa": 4.6, "kinetic_energy_and_motion": "O 100%; stretches Ge–O and V–O"}, {"frequency_cm-1": 684, "symmetry": "B3u", "allowed_in": "infrared", "gruneisen_parameter": 1.85, "slope_cm-1_per_GPa": 4.8, "kinetic_energy_and_motion": "O 83%, V 17%; stretches V–O and Ge–O"}, {"frequency_cm-1": 829, "symmetry": "Ag", "allowed_in": "Raman", "gruneisen_parameter": 1.63, "slope_cm-1_per_GPa": 5.2, "kinetic_energy_and_motion": "O 100%; stretches Ge–O and V–O"}], "bulk_modulus_GPa": 261, "percent_change_of_axes_for_1_percent_of_volume": {"a": 0.37, "b": 0.38, "c": 0.25}}, "structure": {"cell": {"a": 6.269, "b": 6.276, "c": 2.913}, "sites": [["Ge", "2a", 0, 0, 0], ["V", "2c", 0.5, 0, 0.5], ["O", "4g", 0.2986, 0, 0], ["O", "4j", 0, 0.1958, 0.5]], "relaxed_in": "r²SCAN+U (U = 1 eV on V)", "starting_structure": "a calculated one from the Open Quantum Materials Database"}, "ground_state": {"method": "r²SCAN+U", "program": "dft", "energy_above_hull_meV_per_atom": 6, "magnetic_order": "antiferromagnetic"}, "notes_on_the_results": {"notes": ["A separate calculation of its harmonic spectrum, by frozen waves, found no imaginary mode at its own wavevectors."]}, "run_times": {"this_property": ["r²SCAN+U relaxation in a fixed cell, 6 runs (12 atoms, 7×7×7 k-mesh, spin-polarised): from 10 s (2 steps) to 17 s (3 steps) on 16 vCPUs (AMD EPYC), summing to 80 s.", "r²SCAN+U finite-difference Γ-point phonons with their ground state, 3 runs (12 atoms, 192 k-points, spin-polarised): 79 to 84 s each on 16 vCPUs (AMD EPYC), summing to 4.1 min.", "Together these used 87 vCPU-minutes."]}}